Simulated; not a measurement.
{"formula": "SiPN3", "space_group": "P2_1", "property": "quasiparticle band gap", "method": {"name": "G₀W₀ from r²SCAN, without phonons or spin–orbit coupling", "program": "dft", "known_error": "In our tests on 44 semiconductors without heavy atoms, none an oxide, G₀W₀ from r²SCAN missed the measured band gap by 0.15 eV on average, and was more often too wide."}, "notes": ["Excitons absorb light below this gap: by some tens of meV in a covalent semiconductor, by up to several tenths of an eV in an oxide, and by 1 to 4 eV where molecular ions or separate groups, such as NO₂⁻ or VO₄³⁻, hold them.", "The DFT code gives the quasiparticle levels, and our own scripts extrapolate them in plane waves and k-points and interpolate them onto a denser mesh of k-points.", "Coordinates of k are in the reciprocal axes of the conventional cell."], "caution": "Some of these results are doubtful; see the notes after them.", "structure": {"cell": {"a": 5.252, "b": 4.674, "c": 5.253, "beta": 119.66}, "sites": [["Si", "2a", 0.1746, 0, 0.1754], ["P", "2a", 0.4921, 0.4924, 0.1643], ["N", "2a", 0.1667, 0.3537, 0.0698], ["N", "2a", 0.273, 0.9318, 0.5176], ["N", "2a", 0.4145, 0.8385, 0.0685]], "relaxed_in": "r²SCAN", "starting_structure": "a calculated one from the Materials Project"}, "values": {"band_gap_eV": 6.72, "gap_type": "indirect", "valence_top_at": "near k = (0, 0.31, 0)", "conduction_bottom_at": "zone-boundary point k = (0, 0.5, 0)", "least_direct_gap_eV": 6.83, "least_direct_gap_at": "near k = (0.07, 0.44, −0.06)", "numerical_error_eV": 0.07, "quasiparticle_weight_at_valence_top": 0.8, "quasiparticle_weight_at_conduction_bottom": 0.83, "gap_between_the_same_states_in_r²SCAN_eV": 4.92, "gap_between_the_same_states_with_bare_exchange_eV": 13.8}, "ground_state": {"method": "r²SCAN", "program": "dft", "energy_above_hull_meV_per_atom": 10, "band_gap_eV": 4.92, "magnetic_order": "none"}, "notes_on_the_results": {"notes": ["Those differ slightly, which adds to the error of any difference between the runs, and can by itself fail a check.", "At their nearest, the two edges' k-points lie 0.26 Å⁻¹ apart.", "On 64 k-points, with the screening and the empty bands cut off at 100 eV, G₀W₀'s gap is an unconverged 6.35 eV. Extrapolating the mesh, from 32 and 64 points, changes that by −0.01 eV. Extrapolating the basis, by runs with harder PAW files and cutoffs of up to 260 eV on a coarser mesh, and by a remainder that is fitted to higher cutoffs in small cells, changes it by +0.37 eV. An edge lies between the mesh's points, where the correction is interpolated. The numerical error is about ±0.07 eV, mostly from the basis."]}, "run_times": {"this_property": ["G₀W₀@r²SCAN quasiparticle energies with their ground state, 3 runs (10 atoms, 278 bands, 100 eV screening cutoff): from 21 s (2×2×2 k-mesh) to 1.9 min (64 k-points) on 4 vCPUs (Intel Xeon), summing to 3.2 min.", "G₀W₀@r²SCAN quasiparticle energies with their ground state, 3 runs (10 atoms, 2×2×2 k-mesh): from 1.8 min (298 bands, 105 eV screening cutoff) to 20 min (1,091 bands, 260 eV screening cutoff) on 4 vCPUs (Intel Xeon), summing to 26 min.", "r²SCAN single point with band energies (10 atoms, 96 k-points, bands at 19 k-points): 6 s on 4 vCPUs (Intel Xeon 6975P-C).", "Together these used 2.0 vCPU-hours."]}}